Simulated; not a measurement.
{"formula": "ErCu3Fe4O12", "space_group": "Im-3", "property": "effective masses", "method": {"name": "r²SCAN+U without spin–orbit coupling or phonons, as the bare bands' conductivity masses, averaged over each edge's carriers at 300 K", "program": "Our DFT code and BoltzTraP2 26.3.1"}, "notes": ["The distance to the next band is the least at one k-point, among the states within 0.1 eV of the edge.", "Real 4f levels, which are left out, can lie within the gap, and then take the place of a band edge.", "The moments are held in their order, which a real crystal may have lost at 300 K. Another order, even of nearly the same energy, can halve or double a heavy mass.", "These masses can depend strongly on the U, and with the same U two codes differed by a quarter in one of our tests. Real carriers in such a crystal may hop as small polarons, which are left out.", "The remaining notes are on the crystal's structure and ground state.", "The measured crystal that matches it was made under high pressure, and may be only metastable at normal pressure.", "Er is calculated as trivalent, with its 4f electrons held in the core, so their moment and levels are left out. Its PAW file is pslibrary's, regenerated with an added f projector that was set by agreement with VASP.", "r²SCAN binds monovalent Cu in oxides too weakly against divalent Cu and the metal, by about 0.1 eV for each Cu atom in our test against measurement. So it makes Cu₂O unstable against CuO and Cu, though the real one is stable.", "In our tests on oxides, the gap in r²SCAN with a U missed measured ones by 0.5 eV on average, and was about as often too wide as too narrow.", "r²SCAN+U can choose the wrong magnetic order, or give one to a crystal that really has none."], "caution": "Some of these results are doubtful; see the notes after them.", "values": {"electron_mass_mₑ": 13, "electron_density_of_states_mass_mₑ": 28, "effective_density_of_conduction_states_at_300_K_per_cm3": 3.8e+21, "distance_to_the_next_conduction_band_of_its_spin_eV": 0.0, "hole_mass_mₑ": 2.3, "hole_density_of_states_mass_mₑ": 4.4, "effective_density_of_valence_states_at_300_K_per_cm3": 2.3e+20, "distance_to_the_next_valence_band_of_its_spin_eV": 0.0}, "structure": {"cell": {"a": 7.353}, "sites": [["Er", "2a", 0, 0, 0], ["Cu", "6b", 0, 0.5, 0.5], ["Fe", "8c", 0.25, 0.25, 0.25], ["O", "24g", 0, 0.1643, 0.3075]], "relaxed_in": "r²SCAN+U (U = 2.5 eV on Fe)", "starting_structure": "a measured one from the Crystallography Open Database"}, "ground_state": {"method": "r²SCAN+U", "program": "our DFT code", "energy_above_hull_meV_per_atom": 33, "magnetic_order_without_4f_moments": "antiferromagnetic"}, "notes_on_the_results": {"notes": ["Three bands of one spin meet at the conduction bottom.", "Two bands of one spin meet at the valence top.", "The gap of these bands, 0.95 eV, is well under HSE06's, 2.04, but HSE06 can overstate the gaps of such compounds, so either may be the nearer.", "The magnetic cell is twice as large as the crystal's primitive cell. That folds the bands, so the next band can be the same one, brought from another wavevector."], "on_the_method": {"known_error": "We have no test on magnets or on bands as narrow as its electrons', whose masses depend strongly on the functional and the U, and whose real carriers often hop as small polarons."}}, "run_times": {"this_property": ["Our DFT code, r²SCAN+U single point with band energies, 8 runs (40 atoms, 5×5×5 k-mesh, spin-polarised): from 21 s (bands at 1 k-point) to 97 s (bands at 160 k-points) on 16 vCPUs (AMD EPYC), summing to 9.3 min.", "BoltzTraP2, band interpolation and Boltzmann transport (40 atoms, 28 bands, 194 irreducible k-points): 5 s on 4 vCPUs (AMD EPYC).", "Together these used 2.5 vCPU-hours."]}}